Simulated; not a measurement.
{"material": "amorphous La₂O₃", "defect": "C in place of O", "method": "These results are calculated by density functional theory, in the hybrid HSE06 unless a key names another functional. The film is modelled by 6 periodic cells, with no surface, which were chosen from 9 for a low energy and a wide gap. First the learned potential PET-MAD-S 1.6 quenched them from the melt at about 400 K/ps, with springs to keep hot anions from pairing. r²SCAN then aged each by keeping whichever of over 100 local disturbances lowered it, and r²SCAN+rVV10 relaxed it to zero stress. Plain r²SCAN then relaxed its atoms once more. Each site is a random O atom of a cell. The film only relaxes about the defect, and isn't melted or annealed with it, so an impurity that was there during growth may be bonded otherwise. Our plane-wave PAW DFT code relaxed each charge at fixed volume and spin, first in r²SCAN (500 eV) from distorted starts and from the neighbouring charges' structures, and then in HSE06 (450 eV) from the best of those, at Γ. Spin–orbit coupling and zero-point motion are left out. Charged cells have Kumagai and Oba's correction, and vertical levels that of Gake et al., both in our own code, with the film's dielectric constants from perturbation theory in r²SCAN, at Γ in one to three of its cells.", "known_error": "In our tests, mostly on vacancies, H and main-group guests in oxides and nitrides, a site's thermodynamic level in HSE06 moved by 0.05 eV in VASP at the same structures (root mean square), by 0.2 in a cell four times as large, and by 0.2 with 60% more starts, which moved a mean of six sites by 0.1. Most hardly moved, and a few by 1 eV or more. Those starts moved HSE06's vertical levels by 0.4 eV, and formation energies in both HSE06 and r²SCAN by 0.2, apart from two sites in Si₃N₄. Where we compared them, HSE06's gaps of such cells lay from about 1.5 eV under measured ones (SiO₂ and AlN) to about 1 over (Nb₂O₅), so whether a level near an edge is in a real film's gap isn't settled.", "check_against_measurements": "In HSE06, eleven vertical levels in amorphous oxides were 0.9 eV from measured absorption, photoemission and detrapping energies (root mean square), which misses our bar of 0.6, though an absorption also has the attraction that these leave out. The error in a change was 1.2 eV, against 2.1 for predicting none. HSE06's thermodynamic levels in two silicate glasses failed against redox potentials in melts: under 80% of pairs were in order, and changes were worse than predicting none. A melt compensates each charge and these cells don't, and the errors follow the defect's charge, by about 1 eV for each unit.", "definitions": "A level is the Fermi level at which two relaxed charges are equal in energy, whatever barrier lies between them. A vertical level keeps the atoms of its first charge, and has no attraction between electron and hole. Each method's edges are its own highest filled and lowest empty levels of the same cell with nothing added. They can be tail states, and they and the film's own traps can lie on the miscoordinated atoms that a fast quench leaves. U is the level at which a charge gains an electron less that at which it loses one. It is given only at sites where every carrier is on or beside the defect, so its mean needn't be the difference of the mean levels. A carrier counts as spread if under about half of it lies in a sphere of 15 atoms' volume. So small a cell can't hold a shallow, hydrogen-like state. A state with no unpaired electron is spin-restricted. Each method has its own state of each charge, which is the lowest that it found, except that one with a spread carrier has to be 0.7 eV lower to count, and one with a carrier trapped elsewhere 0.5 eV. Charges that weren't tried can be lower, as the film itself can trap further carriers. A bond is any contact within 0.45 Å of the covalent radii's sum that no third atom bridges at over 80°. Formation energies have the Fermi level at the method's own valence edge, and exchange atoms with graphite and O₂ molecules. They leave out what the glass itself gained, where undoing the defect shows a gain. An atom's spin or share is that in its Voronoi cell.", "charges_tried": ["+2", "+1", "0", "−1", "−2"], "site": "6 of 6", "caution": "Some of these results are doubtful; see the notes after them.", "place_angstrom": [4.85, 8.98, 0.29], "bonds_of_the_O_that_was_there_in_r2scan": "La at 2.35, La at 2.47, La at 2.55, La at 2.55 Å", "the_host_cells_atoms_by_number_of_bonds_in_r2scan": {"La": {"5": 3, "6": 23, "7": 14, "8": 2}, "O": {"3": 3, "4": 44, "5": 16}}, "structure_before_relaxing_made_from_the_r2scan_host": {"lattice_angstrom": [[11.763, 0.133, 0.508], [0.148, 12.619, -0.641], [0.507, -0.644, 12.442]], "positions_angstrom": {"La1": [4.9, 6.65, 0.11], "La2": [3.25, 6.05, 3.95], "La3": [11.26, 0.66, 9.32], "La4": [10.27, 8.8, 2.62], "La5": [2.39, 3.33, 6.77], "La6": [8.41, 4.09, 10.87], "La7": [2.24, -0.14, 11.68], "La8": [8.56, 5.63, 2.0], "La9": [11.44, 1.19, 5.77], "La10": [11.15, 10.33, 11.17], "La11": [7.39, 9.09, 0.15], "La12": [10.57, 4.49, 8.13], "La13": [5.77, 4.69, 7.75], "La14": [5.37, 11.52, 13.13], "La15": [9.02, 0.75, 11.76], "La16": [5.88, 3.0, 1.33], "La17": [10.83, 2.67, 1.48], "La18": [8.22, 11.24, 5.18], "La19": [4.63, 0.29, 8.05], "La20": [3.09, 0.0, 4.68], "La21": [10.42, 10.08, 7.62], "La22": [5.29, 2.91, 4.64], "La23": [7.67, 7.21, 9.2], "La24": [2.41, 2.78, 2.23], "La25": [2.46, 9.59, 0.31], "La26": [1.73, 9.49, 4.25], "La27": [8.2, 12.56, 1.99], "La28": [4.46, 2.84, 10.71], "La29": [0.79, 7.15, 7.1], "La30": [11.17, 6.83, 11.3], "La31": [8.42, 7.64, 5.76], "La32": [1.03, 3.37, 10.28], "La33": [7.15, 10.84, 9.11], "La34": [8.69, 2.94, 4.54], "La35": [11.38, 5.59, 4.7], "La36": [5.13, 8.79, 6.54], "La37": [3.19, 6.36, 9.71], "La38": [1.31, 6.09, 0.81], "La39": [11.7, 11.97, 2.15], "La40": [7.97, 1.79, 7.76], "La41": [2.54, 10.24, 7.99], "La42": [5.28, 9.07, 2.79], "O43": [1.47, 4.91, 2.9], "O44": [10.33, 1.34, 3.71], "O45": [7.55, 0.8, 4.77], "O46": [3.27, 7.17, 1.8], "O47": [4.41, 1.22, 3.04], "O48": [1.11, 7.24, 4.57], "O49": [9.79, 9.48, 5.41], "O50": [9.73, 9.42, 0.28], "O51": [0.74, 4.85, 6.16], "O52": [6.69, 0.79, 0.65], "O53": [1.86, 7.25, 11.5], "O54": [3.02, 7.94, 7.86], "O55": [6.02, 2.31, 9.01], "O56": [9.95, 2.95, 6.5], "O57": [3.56, 10.74, 2.41], "O58": [0.97, 1.09, 1.41], "O59": [6.95, 3.37, 6.25], "O60": [11.13, 8.57, 9.47], "O61": [6.77, 7.31, 1.73], "O62": [8.06, 9.31, 7.71], "O63": [3.36, 11.28, 6.01], "O64": [6.32, 3.8, 12.03], "O65": [1.75, 2.03, 4.67], "O66": [10.68, 6.77, 1.2], "O67": [4.11, 1.57, 6.24], "O68": [8.5, 3.43, 0.53], "O69": [10.13, 4.22, 3.13], "O70": [8.18, 4.81, 8.68], "O71": [12.67, 11.51, 9.62], "O72": [6.72, 9.39, 4.86], "O73": [3.74, 2.07, 0.28], "O74": [3.93, 10.87, 11.56], "O75": [0.88, 9.51, 6.49], "O76": [3.46, 4.86, 11.63], "O77": [0.66, 9.4, 2.09], "O78": [10.22, 12.44, 6.68], "O79": [3.91, 8.33, 4.59], "O80": [7.13, 3.88, 3.13], "O81": [4.99, 10.53, 8.24], "O82": [4.28, 4.15, 2.76], "O83": [9.38, 6.87, 3.82], "O84": [7.45, 9.13, 10.51], "O85": [1.0, 11.84, 3.81], "O86": [10.2, 6.61, 6.96], "O87": [9.74, 0.25, 0.97], "O88": [6.65, 10.83, 1.75], "O89": [8.63, 6.46, 11.32], "O90": [9.62, 11.54, 9.63], "O91": [0.86, 3.81, 0.19], "O92": [3.5, 4.12, 8.79], "O93": [6.42, 6.92, 7.04], "O94": [0.72, 11.12, -0.45], "O95": [9.54, 11.03, 2.99], "O96": [9.22, 2.01, 9.71], "O97": [11.63, 1.48, 11.48], "O98": [3.16, 1.04, 9.76], "O99": [0.98, 5.73, 9.03], "O100": [10.74, 4.51, 10.67], "O101": [6.94, -0.33, 7.74], "O102": [5.66, 6.17, 9.94], "O103": [4.16, 4.63, 5.79], "O104": [12.28, 2.61, 8.56], "C105": [4.85, 8.98, 0.29]}}, "gap_in_hse06_ev": 4.62, "gap_in_r2scan_ev": 3.64, "levels": [{"charges": "+2/+1", "above_valence_edge_in_hse06_ev": 2.93, "below_conduction_edge_in_hse06_ev": 1.7, "above_valence_edge_in_r2scan_ev": 2.15}, {"charges": "+1/0", "above_valence_edge_in_hse06_ev": 3.16, "below_conduction_edge_in_hse06_ev": 1.46, "above_valence_edge_in_r2scan_ev": 2.44}, {"charges": "0/−1", "above_valence_edge_in_hse06_ev": 4.23, "below_conduction_edge_in_hse06_ev": 0.39, "above_valence_edge_in_r2scan_ev": 3.3}, {"charges": "−1/−2", "above_valence_edge_in_hse06_ev": 3.99, "below_conduction_edge_in_hse06_ev": 0.64, "above_valence_edge_in_r2scan_ev": 3.3}, {"charges": "0/−2", "above_valence_edge_in_hse06_ev": 4.11, "below_conduction_edge_in_hse06_ev": 0.51, "above_valence_edge_in_r2scan_ev": 3.3}], "vertical_levels": [{"from_charge": "+1", "to_charge": "+2", "above_valence_edge_in_hse06_ev": 1.82, "below_conduction_edge_in_hse06_ev": 2.8}, {"from_charge": "+1", "to_charge": "0", "above_valence_edge_in_hse06_ev": 4.18, "below_conduction_edge_in_hse06_ev": 0.45}, {"from_charge": "0", "to_charge": "+1", "above_valence_edge_in_hse06_ev": 2.18, "below_conduction_edge_in_hse06_ev": 2.44}, {"from_charge": "−1", "to_charge": "0", "above_valence_edge_in_hse06_ev": 2.3, "below_conduction_edge_in_hse06_ev": 2.33}, {"from_charge": "−2", "to_charge": "−1", "above_valence_edge_in_hse06_ev": 3.05, "below_conduction_edge_in_hse06_ev": 1.58}], "u_by_charge_in_hse06_ev": {"+1": 0.23, "0": 1.07, "−1": -0.25}, "gained_by_the_glass_itself_in_r2scan_ev": 3.11, "states_in_hse06": [{"charge": "+2", "unpaired_electrons": 0, "carriers": "on or beside the defect", "lowest_of_the_charges_tried_at_fermi_levels": "below 2.93 eV", "correction_included_in_hse06_ev": 0.35, "bonds_of_the_added_C": "O at 1.48, O at 1.50, La at 2.61, La at 3.15 Å", "new_bonds_between_anions": ["O89–C105 at 1.48 Å", "O102–C105 at 1.50 Å"], "unpaired_electrons_tried_in_either_method": [0, 2], "starts": {"HSE06": 2, "r²SCAN": 31}, "largest_force_ev_per_angstrom": 0.037, "relaxed_positions_of_atoms_that_moved_over_0.15_angstrom": {"La1": [5.21, 6.72, -0.32], "La2": [4.67, 5.64, 4.51], "La3": [11.41, 0.88, 9.73], "La4": [10.73, 8.5, 3.27], "La6": [8.54, 3.77, 11.05], "La7": [2.31, -0.05, 11.79], "La8": [8.27, 6.1, 1.88], "La9": [11.12, 1.45, 5.87], "La10": [11.67, 10.03, 10.78], "La11": [8.38, 9.88, 0.67], "La12": [10.92, 4.63, 8.24], "La13": [5.77, 4.77, 8.0], "La14": [5.63, 11.66, 13.34], "La15": [8.37, -0.4, 11.48], "La16": [5.63, 3.35, 2.0], "La17": [11.15, 3.55, 1.06], "La18": [8.19, 11.12, 4.25], "La19": [4.61, -0.03, 8.36], "La20": [2.98, -0.45, 4.74], "La21": [10.16, 10.49, 7.34], "La22": [5.53, 1.83, 5.45], "La23": [8.66, 7.57, 9.34], "La24": [2.16, 2.23, 2.69], "La25": [2.38, 9.58, 0.05], "La26": [2.21, 9.01, 3.81], "La27": [8.71, 13.91, 1.8], "La28": [5.42, 2.0, 11.26], "La29": [0.41, 7.49, 6.35], "La30": [11.34, 6.33, 11.68], "La32": [2.27, 3.56, 10.37], "La33": [5.7, 9.87, 10.04], "La34": [8.22, 4.06, 4.79], "La35": [11.66, 4.95, 4.68], "La36": [5.04, 8.67, 6.48], "La37": [2.79, 6.78, 9.16], "La38": [2.3, 5.71, 1.3], "La39": [11.54, 11.92, 2.07], "La40": [7.88, 1.42, 8.25], "La41": [2.09, 10.25, 7.36], "La42": [5.48, 9.07, 2.72], "O43": [0.82, 4.14, 2.2], "O44": [9.56, 0.46, 4.31], "O45": [6.94, 2.34, 3.69], "O46": [3.64, 7.69, 1.13], "O47": [4.24, 1.05, 3.49], "O48": [0.82, 7.07, 3.87], "O49": [9.62, 9.46, 5.19], "O50": [9.41, 9.04, -1.36], "O51": [0.89, 5.21, 6.31], "O52": [6.69, 1.55, 0.74], "O53": [1.47, 7.88, 10.86], "O54": [2.7, 7.97, 7.19], "O55": [6.43, 0.18, 9.94], "O56": [10.18, 3.64, 6.03], "O57": [3.77, 10.64, 2.27], "O58": [0.52, 1.34, 1.27], "O59": [7.18, 3.08, 6.7], "O60": [11.82, 9.22, 8.57], "O61": [6.78, 7.92, 1.11], "O62": [8.25, 9.21, 7.76], "O63": [3.59, 10.4, 5.48], "O64": [7.03, 4.19, 12.79], "O65": [1.21, 2.85, 4.74], "O66": [9.78, 7.81, 1.32], "O67": [3.48, 1.05, 6.57], "O68": [9.54, 5.1, 0.22], "O69": [9.42, 3.43, 2.77], "O70": [6.72, 3.15, 9.59], "O71": [13.17, 11.79, 9.62], "O72": [6.74, 9.21, 4.75], "O73": [3.67, 1.7, 0.68], "O74": [4.23, 10.72, 11.64], "O75": [0.75, 9.73, 5.46], "O76": [4.09, 4.26, 11.91], "O77": [0.87, 9.58, 1.95], "O78": [10.13, 12.86, 6.94], "O79": [4.18, 7.85, 4.34], "O80": [6.55, 5.14, 3.34], "O81": [4.43, 10.37, 8.17], "O82": [3.66, 4.35, 2.72], "O83": [9.41, 6.35, 4.11], "O84": [7.23, 10.43, 11.67], "O85": [1.07, 12.7, 3.34], "O86": [9.98, 6.78, 7.4], "O87": [9.33, -0.42, 0.83], "O88": [6.83, 11.08, 2.33], "O89": [6.54, 6.37, 9.79], "O90": [10.22, 11.45, 9.51], "O91": [0.69, 5.31, -0.3], "O92": [3.55, 4.55, 8.62], "O93": [6.25, 6.42, 6.25], "O94": [0.84, 11.28, -0.45], "O95": [9.65, 10.43, 2.56], "O96": [9.29, 1.71, 10.34], "O97": [12.55, 1.96, 11.5], "O98": [3.66, 1.39, 10.06], "O99": [0.83, 5.25, 9.31], "O100": [9.61, 5.49, 10.0], "O101": [6.45, 0.19, 6.85], "O102": [4.68, 7.7, 10.48], "O103": [4.49, 3.88, 5.98], "O104": [12.09, 2.49, 8.18], "C105": [5.04, 8.01, -3.14]}}, {"charge": "+1", "unpaired_electrons": 1, "carriers": "on or beside the defect", "lowest_of_the_charges_tried_at_fermi_levels": "above 2.93 eV and below 3.16 eV", "correction_included_in_hse06_ev": 0.11, "bonds_of_the_added_C": "O at 1.36, La at 2.45, La at 2.55, La at 2.72 Å", "new_bonds_between_anions": ["O93–C105 at 1.36 Å"], "atoms_with_most_spin": [{"atom": "C105", "spin": 0.63}, {"atom": "O93", "spin": 0.16, "from_the_added_atom_angstrom": 1.4, "bonds": "C at 1.36, La at 2.40, La at 2.48, La at 2.51 Å"}], "other_minima": [{"uncorrected_energy_over_this_in_hse06_ev": 0.31, "unpaired_electrons": 1}], "unpaired_electrons_tried_in_either_method": [1, 3], "starts": {"HSE06": 2, "r²SCAN": 34}, "largest_force_ev_per_angstrom": 0.014, "relaxed_positions_of_atoms_that_moved_over_0.15_angstrom": {"La1": [5.19, 6.73, -0.47], "La2": [4.6, 5.61, 4.63], "La3": [11.37, 0.87, 9.75], "La4": [10.69, 8.45, 3.27], "La6": [8.45, 3.86, 10.98], "La8": [8.25, 6.01, 1.89], "La9": [11.09, 1.4, 5.86], "La10": [11.63, 9.98, 10.77], "La11": [8.34, 9.79, 0.65], "La12": [11.04, 4.58, 8.22], "La13": [5.87, 4.46, 8.15], "La14": [5.6, 11.63, 13.37], "La15": [8.33, -0.47, 11.53], "La16": [5.6, 3.38, 2.08], "La17": [11.12, 3.56, 1.04], "La18": [8.14, 11.11, 4.18], "La19": [4.58, -0.08, 8.44], "La20": [2.92, -0.41, 4.72], "La21": [10.13, 10.42, 7.36], "La22": [5.58, 1.68, 5.49], "La23": [8.74, 7.35, 9.32], "La24": [2.11, 2.2, 2.68], "La25": [2.36, 9.51, 0.01], "La26": [2.16, 9.01, 3.73], "La27": [8.7, 13.97, 1.78], "La28": [5.43, 1.88, 11.38], "La29": [0.47, 7.45, 6.34], "La30": [11.36, 6.29, 11.7], "La32": [2.32, 3.54, 10.41], "La33": [5.59, 9.74, 10.12], "La34": [8.18, 4.04, 4.91], "La35": [11.64, 4.93, 4.67], "La36": [5.02, 8.86, 6.3], "La37": [2.78, 6.78, 9.19], "La38": [2.32, 5.7, 1.34], "La39": [11.48, 11.87, 2.04], "La40": [7.88, 1.2, 8.33], "La41": [2.04, 10.24, 7.36], "La42": [5.42, 9.0, 2.62], "O43": [0.8, 4.1, 2.21], "O44": [9.53, 0.46, 4.27], "O45": [6.93, 2.33, 3.73], "O46": [3.57, 7.7, 1.21], "O47": [4.24, 1.04, 3.49], "O48": [0.81, 7.03, 3.83], "O49": [9.58, 9.52, 5.19], "O50": [9.4, 8.97, -1.36], "O51": [1.0, 5.16, 6.27], "O52": [6.6, 1.48, 0.79], "O53": [1.4, 7.85, 10.82], "O54": [2.66, 8.0, 7.25], "O55": [6.38, 0.0, 10.03], "O56": [10.2, 3.61, 6.02], "O57": [3.72, 10.64, 2.26], "O58": [0.44, 1.32, 1.27], "O59": [7.25, 2.8, 6.79], "O60": [11.8, 9.21, 8.56], "O61": [6.74, 7.88, 1.05], "O62": [8.23, 9.09, 7.84], "O63": [3.48, 10.45, 5.43], "O64": [7.0, 4.11, 12.83], "O65": [1.23, 2.75, 4.76], "O66": [9.74, 7.75, 1.33], "O67": [3.49, 1.0, 6.6], "O68": [9.5, 5.07, 0.19], "O69": [9.36, 3.49, 2.74], "O70": [6.67, 2.85, 9.63], "O71": [13.13, 11.77, 9.62], "O72": [6.73, 9.22, 4.62], "O73": [3.57, 1.65, 0.72], "O74": [4.23, 10.72, 11.6], "O75": [0.71, 9.66, 5.45], "O76": [4.1, 4.21, 11.95], "O77": [0.79, 9.53, 1.91], "O78": [10.17, 12.81, 6.96], "O79": [4.12, 7.84, 4.3], "O80": [6.49, 5.16, 3.43], "O81": [4.4, 10.32, 8.21], "O82": [3.63, 4.35, 2.82], "O83": [9.44, 6.31, 4.09], "O84": [7.18, 10.33, 11.66], "O85": [1.0, 12.64, 3.32], "O86": [10.08, 6.73, 7.37], "O87": [9.31, -0.44, 0.85], "O88": [6.77, 11.03, 2.26], "O89": [7.01, 5.82, 10.03], "O90": [10.16, 11.42, 9.52], "O91": [0.7, 5.29, -0.27], "O92": [3.62, 4.55, 8.71], "O93": [6.99, 5.67, 6.4], "O94": [0.81, 11.25, -0.47], "O95": [9.6, 10.37, 2.52], "O96": [9.26, 1.7, 10.38], "O97": [12.55, 1.94, 11.51], "O98": [3.65, 1.35, 10.11], "O99": [0.94, 5.24, 9.31], "O100": [9.85, 5.41, 9.99], "O101": [6.42, -0.02, 6.89], "O102": [4.46, 7.78, 10.69], "O103": [4.58, 3.75, 6.02], "O104": [12.14, 2.43, 8.18], "C105": [5.6, 7.32, -5.81]}}, {"charge": "0", "unpaired_electrons": 0, "carriers": "on or beside the defect", "lowest_of_the_charges_tried_at_fermi_levels": "above 3.16 eV and below 4.11 eV", "bonds_of_the_added_C": "O at 1.47, La at 2.34, La at 2.50, La at 2.58 Å", "new_bonds_between_anions": ["O93–C105 at 1.46 Å"], "unpaired_electrons_tried_in_either_method": [0, 2], "starts": {"HSE06": 1, "r²SCAN": 46}, "largest_force_ev_per_angstrom": 0.013, "relaxed_positions_of_atoms_that_moved_over_0.15_angstrom": {"La1": [5.21, 6.72, -0.47], "La2": [4.79, 5.64, 4.69], "La3": [11.39, 0.87, 9.75], "La4": [10.67, 8.46, 3.3], "La6": [8.48, 3.88, 10.97], "La8": [8.28, 6.01, 1.87], "La9": [11.1, 1.41, 5.86], "La10": [11.65, 9.99, 10.77], "La11": [8.35, 9.79, 0.65], "La12": [11.04, 4.57, 8.22], "La13": [5.93, 4.55, 8.11], "La14": [5.62, 11.63, 13.35], "La15": [8.35, -0.47, 11.51], "La16": [5.61, 3.39, 2.05], "La17": [11.15, 3.56, 1.03], "La18": [8.13, 11.1, 4.2], "La19": [4.6, -0.08, 8.43], "La20": [2.93, -0.41, 4.72], "La21": [10.15, 10.44, 7.35], "La22": [5.59, 1.7, 5.49], "La23": [8.74, 7.37, 9.32], "La24": [2.15, 2.22, 2.68], "La25": [2.37, 9.51, 0.01], "La26": [2.16, 9.01, 3.75], "La27": [8.7, 13.95, 1.78], "La28": [5.46, 1.9, 11.35], "La29": [0.45, 7.45, 6.35], "La30": [11.4, 6.3, 11.7], "La31": [8.25, 7.67, 5.85], "La32": [2.36, 3.55, 10.41], "La33": [5.61, 9.7, 10.11], "La34": [8.2, 4.06, 4.88], "La35": [11.65, 4.94, 4.67], "La36": [5.0, 8.8, 6.31], "La37": [2.81, 6.79, 9.18], "La38": [2.36, 5.69, 1.37], "La39": [11.49, 11.87, 2.04], "La40": [7.9, 1.22, 8.32], "La41": [2.04, 10.24, 7.36], "La42": [5.42, 8.99, 2.62], "O43": [0.81, 4.11, 2.22], "O44": [9.54, 0.46, 4.28], "O45": [6.93, 2.33, 3.72], "O46": [3.59, 7.71, 1.2], "O47": [4.25, 1.04, 3.48], "O48": [0.79, 7.04, 3.85], "O49": [9.55, 9.52, 5.2], "O50": [9.42, 8.98, -1.35], "O51": [0.99, 5.16, 6.28], "O52": [6.61, 1.47, 0.77], "O53": [1.42, 7.86, 10.82], "O54": [2.64, 8.0, 7.24], "O55": [6.41, 0.02, 10.01], "O56": [10.22, 3.61, 6.02], "O57": [3.72, 10.64, 2.25], "O58": [0.49, 1.32, 1.27], "O59": [7.27, 2.81, 6.77], "O60": [11.8, 9.2, 8.57], "O61": [6.76, 7.88, 1.04], "O62": [8.3, 9.16, 7.89], "O63": [3.45, 10.46, 5.42], "O64": [7.03, 4.11, 12.78], "O65": [1.25, 2.75, 4.77], "O66": [9.77, 7.76, 1.33], "O67": [3.5, 1.0, 6.6], "O68": [9.55, 5.07, 0.18], "O69": [9.39, 3.46, 2.72], "O70": [6.7, 2.88, 9.61], "O71": [13.15, 11.77, 9.62], "O72": [6.73, 9.21, 4.61], "O73": [3.59, 1.64, 0.7], "O74": [4.25, 10.71, 11.6], "O75": [0.69, 9.65, 5.46], "O76": [4.13, 4.2, 11.97], "O77": [0.79, 9.53, 1.92], "O78": [10.19, 12.83, 6.96], "O79": [4.11, 7.82, 4.26], "O80": [6.56, 5.14, 3.31], "O81": [4.39, 10.33, 8.24], "O82": [3.64, 4.33, 2.8], "O83": [9.45, 6.3, 4.09], "O84": [7.2, 10.32, 11.64], "O85": [1.0, 12.62, 3.33], "O86": [10.06, 6.71, 7.38], "O87": [9.32, -0.44, 0.84], "O88": [6.78, 11.04, 2.26], "O89": [7.06, 5.82, 10.08], "O90": [10.2, 11.44, 9.52], "O91": [0.74, 5.3, -0.27], "O92": [3.68, 4.58, 8.73], "O93": [6.87, 5.6, 6.16], "O94": [0.83, 11.25, -0.47], "O95": [9.6, 10.38, 2.53], "O96": [9.28, 1.7, 10.37], "O97": [12.58, 1.95, 11.5], "O98": [3.68, 1.35, 10.1], "O99": [0.98, 5.23, 9.31], "O100": [9.89, 5.44, 10.0], "O101": [6.44, -0.01, 6.87], "O102": [4.47, 7.77, 10.69], "O103": [4.57, 3.74, 6.03], "O104": [12.15, 2.44, 8.18], "C105": [5.57, 7.38, -5.81]}}, {"charge": "−1", "unpaired_electrons": 1, "carriers": "on or beside the defect", "correction_included_in_hse06_ev": 0.01, "bonds_of_the_added_C": "La at 2.34, La at 2.68, La at 2.78, La at 2.80, La at 3.27 Å", "atoms_with_most_spin": [{"atom": "C105", "spin": 0.78}, {"atom": "La36", "spin": 0.1, "from_the_added_atom_angstrom": 2.3, "bonds": "C at 2.34, O at 2.43, O at 2.43, O at 2.49, O at 2.52, O at 2.60 Å"}], "unpaired_electrons_tried_in_either_method": [1], "starts": {"HSE06": 1, "r²SCAN": 40}, "largest_force_ev_per_angstrom": 0.026, "relaxed_positions_of_atoms_that_moved_over_0.15_angstrom": {"La1": [5.22, 6.72, -0.4], "La2": [4.79, 5.58, 4.52], "La3": [11.36, 0.91, 9.73], "La4": [10.66, 8.47, 3.3], "La6": [8.48, 3.93, 10.92], "La8": [8.29, 6.01, 1.84], "La9": [11.11, 1.46, 5.84], "La10": [11.63, 10.03, 10.77], "La11": [8.33, 9.79, 0.64], "La12": [11.03, 4.61, 8.21], "La13": [5.93, 4.77, 7.97], "La14": [5.59, 11.6, 13.29], "La15": [8.28, -0.52, 11.44], "La16": [5.6, 3.29, 1.96], "La17": [11.14, 3.59, 0.99], "La18": [8.12, 11.08, 4.2], "La19": [4.62, -0.03, 8.39], "La20": [2.94, -0.44, 4.7], "La21": [10.16, 10.48, 7.3], "La22": [5.57, 1.74, 5.44], "La23": [8.66, 7.44, 9.35], "La24": [2.13, 2.22, 2.66], "La25": [2.34, 9.53, 0.06], "La26": [2.2, 8.94, 3.75], "La27": [8.7, 13.94, 1.74], "La28": [5.46, 2.0, 11.24], "La29": [0.43, 7.48, 6.38], "La30": [11.42, 6.35, 11.63], "La31": [8.22, 7.64, 5.92], "La32": [2.34, 3.6, 10.34], "La33": [5.52, 9.54, 10.04], "La34": [8.17, 4.09, 4.82], "La35": [11.65, 4.96, 4.66], "La36": [4.95, 8.81, 6.47], "La37": [2.99, 6.85, 9.16], "La38": [2.35, 5.68, 1.32], "La39": [11.48, 11.89, 2.06], "La40": [7.89, 1.34, 8.26], "La41": [2.0, 10.31, 7.33], "La42": [5.41, 9.0, 2.71], "O43": [0.8, 4.14, 2.19], "O44": [9.55, 0.46, 4.25], "O45": [6.92, 2.3, 3.66], "O46": [3.49, 7.72, 1.45], "O47": [4.23, 1.03, 3.44], "O48": [0.78, 7.05, 3.85], "O49": [9.54, 9.46, 5.17], "O50": [9.4, 9.03, -1.36], "O51": [0.97, 5.19, 6.25], "O52": [6.63, 1.41, 0.73], "O53": [1.4, 7.92, 10.81], "O54": [2.58, 8.07, 7.24], "O55": [6.44, 0.17, 9.92], "O56": [10.2, 3.64, 5.99], "O57": [3.73, 10.65, 2.26], "O58": [0.48, 1.35, 1.24], "O59": [7.25, 2.89, 6.68], "O60": [11.78, 9.27, 8.54], "O61": [6.73, 7.88, 1.14], "O62": [8.39, 9.21, 7.82], "O63": [3.48, 10.44, 5.44], "O64": [7.0, 4.03, 12.71], "O65": [1.24, 2.82, 4.73], "O66": [9.77, 7.78, 1.3], "O67": [3.49, 1.03, 6.56], "O68": [9.55, 5.11, 0.13], "O69": [9.37, 3.47, 2.62], "O70": [6.68, 3.03, 9.5], "O71": [13.11, 11.81, 9.63], "O72": [6.72, 9.15, 4.71], "O73": [3.63, 1.68, 0.66], "O74": [4.18, 10.71, 11.61], "O75": [0.69, 9.67, 5.42], "O76": [4.11, 4.22, 11.91], "O77": [0.78, 9.58, 1.99], "O78": [10.19, 12.89, 6.92], "O79": [4.16, 7.77, 4.42], "O80": [6.53, 5.08, 3.15], "O81": [4.31, 10.43, 8.24], "O82": [3.66, 4.31, 2.76], "O83": [9.42, 6.35, 4.08], "O84": [7.17, 10.26, 11.57], "O85": [1.03, 12.71, 3.29], "O86": [10.02, 6.72, 7.34], "O87": [9.28, -0.46, 0.8], "O88": [6.76, 11.0, 2.28], "O89": [7.13, 5.87, 10.29], "O90": [10.19, 11.49, 9.49], "O91": [0.73, 5.33, -0.31], "O92": [3.69, 4.59, 8.64], "O93": [6.82, 5.72, 5.86], "O94": [0.8, 11.29, -0.45], "O95": [9.59, 10.4, 2.53], "O96": [9.26, 1.75, 10.3], "O97": [12.57, 1.99, 11.47], "O98": [3.67, 1.4, 10.04], "O99": [0.98, 5.24, 9.26], "O100": [9.88, 5.52, 9.95], "O101": [6.45, 0.03, 6.8], "O102": [4.38, 7.76, 10.98], "O103": [4.54, 3.8, 5.96], "O104": [12.15, 2.46, 8.14], "C105": [5.07, 8.06, -4.2]}}, {"charge": "−2", "unpaired_electrons": 0, "lowest_of_the_charges_tried_at_fermi_levels": "above 4.11 eV", "correction_included_in_hse06_ev": 0.12, "bonds_of_the_added_C": "La at 2.40, La at 2.44, La at 2.51, La at 2.76 Å", "other_minima": [{"uncorrected_energy_over_this_in_hse06_ev": 0.21, "unpaired_electrons": 0}], "unpaired_electrons_tried_in_either_method": [0], "starts": {"HSE06": 2, "r²SCAN": 22}, "largest_force_ev_per_angstrom": 0.018, "relaxed_positions_of_atoms_that_moved_over_0.15_angstrom": {"La1": [5.21, 6.73, -0.46], "La2": [4.79, 5.59, 4.5], "La3": [11.35, 0.9, 9.72], "La4": [10.63, 8.48, 3.3], "La6": [8.49, 3.94, 10.93], "La8": [8.27, 6.03, 1.83], "La9": [11.09, 1.47, 5.84], "La10": [11.62, 10.04, 10.78], "La11": [8.3, 9.79, 0.64], "La12": [11.03, 4.6, 8.2], "La13": [5.89, 4.86, 7.96], "La14": [5.56, 11.61, 13.26], "La15": [8.24, -0.54, 11.42], "La16": [5.58, 3.28, 1.95], "La17": [11.14, 3.6, 0.99], "La18": [8.09, 11.09, 4.2], "La19": [4.61, -0.04, 8.38], "La20": [2.92, -0.42, 4.69], "La21": [10.13, 10.48, 7.3], "La22": [5.57, 1.73, 5.43], "La23": [8.69, 7.45, 9.35], "La24": [2.12, 2.24, 2.66], "La25": [2.29, 9.56, 0.08], "La26": [2.18, 8.93, 3.76], "La27": [8.68, 13.93, 1.72], "La28": [5.45, 2.05, 11.21], "La29": [0.41, 7.48, 6.4], "La30": [11.43, 6.36, 11.62], "La31": [8.2, 7.64, 5.9], "La32": [2.31, 3.59, 10.32], "La33": [5.48, 9.44, 10.03], "La34": [8.16, 4.08, 4.8], "La35": [11.64, 4.97, 4.66], "La36": [4.95, 8.79, 6.48], "La37": [3.09, 6.84, 9.11], "La38": [2.35, 5.7, 1.29], "La39": [11.46, 11.91, 2.07], "La40": [7.88, 1.36, 8.25], "La41": [1.98, 10.31, 7.32], "O43": [0.8, 4.17, 2.18], "O44": [9.53, 0.46, 4.24], "O45": [6.91, 2.29, 3.64], "O46": [3.37, 7.76, 1.56], "O47": [4.21, 1.04, 3.43], "O48": [0.74, 7.07, 3.87], "O49": [9.51, 9.48, 5.16], "O50": [9.39, 9.04, -1.36], "O51": [0.96, 5.19, 6.25], "O52": [6.62, 1.4, 0.71], "O53": [1.32, 7.96, 10.87], "O54": [2.54, 8.1, 7.23], "O55": [6.44, 0.22, 9.89], "O56": [10.19, 3.64, 5.97], "O57": [3.71, 10.69, 2.25], "O58": [0.47, 1.38, 1.24], "O59": [7.26, 2.86, 6.63], "O60": [11.72, 9.27, 8.55], "O61": [6.69, 7.88, 1.15], "O62": [8.32, 9.21, 7.81], "O63": [3.43, 10.46, 5.42], "O64": [6.96, 4.01, 12.69], "O65": [1.22, 2.83, 4.72], "O66": [9.73, 7.8, 1.3], "O67": [3.49, 1.03, 6.55], "O68": [9.55, 5.13, 0.15], "O69": [9.36, 3.46, 2.61], "O70": [6.69, 3.08, 9.5], "O71": [13.1, 11.81, 9.64], "O72": [6.72, 9.15, 4.67], "O73": [3.62, 1.71, 0.65], "O74": [4.16, 10.73, 11.59], "O75": [0.64, 9.67, 5.44], "O76": [4.09, 4.24, 11.86], "O77": [0.74, 9.63, 2.03], "O78": [10.17, 12.88, 6.91], "O79": [4.15, 7.78, 4.43], "O80": [6.52, 5.07, 3.14], "O81": [4.31, 10.42, 8.24], "O82": [3.65, 4.33, 2.74], "O83": [9.4, 6.35, 4.06], "O84": [7.15, 10.23, 11.54], "O85": [1.01, 12.72, 3.3], "O86": [9.99, 6.72, 7.33], "O87": [9.25, -0.47, 0.78], "O88": [6.73, 11.01, 2.27], "O89": [7.25, 5.93, 10.41], "O90": [10.16, 11.49, 9.47], "O91": [0.72, 5.34, -0.32], "O92": [3.64, 4.5, 8.57], "O93": [6.82, 5.72, 5.83], "O94": [0.77, 11.33, -0.44], "O95": [9.56, 10.41, 2.52], "O96": [9.26, 1.76, 10.27], "O97": [12.54, 1.99, 11.46], "O98": [3.66, 1.38, 10.03], "O99": [0.94, 5.18, 9.25], "O100": [9.9, 5.52, 9.94], "O101": [6.45, 0.02, 6.79], "O102": [4.32, 7.79, 11.11], "O103": [4.53, 3.8, 5.9], "O104": [12.13, 2.43, 8.11], "C105": [4.85, 7.93, -4.14]}}], "notes_on_the_results": {"caution": ["This cell began to crystallise in the search, at one charge or more, by the strength of its Bragg reflections. So its levels and bonds needn't be an amorphous film's, and its searched states are given no formation energy."]}}